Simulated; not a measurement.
{"material": "amorphous CaSiO₃ on GaN", "family": "amorphous insulators on GaN and silicon carbide", "design": {"channel": "GaN", "host": "Si", "guest": "Ca", "share": 0.5, "nitrogen": 0}, "what": "one periodic stack of amorphous CaSiO₃ and GaN(0001), with two interfaces", "formula": "Ca24Ga120H18N120O81Si24", "method": "Quenched from the melt with the learned potential PET-MAD, and partly relaxed in r²SCAN with the channel's inner planes held. The barriers use this stack's line-up, HSE06 edges for the channel, and dielectric-dependent PBE0 edges for the vibrating glass. The channel is two mirrored halves, whose backs are capped with hydrogen and face each other across a gap.", "check_against_measurements": {"summary": "Barriers for holes were compared with 18 photoemission values from three groups, mostly of simple oxides on GaN. A change of insulator within one group's values was 0.63 eV off, against 1.03 eV for predicting no change, but among the metal oxides alone it was hardly better than predicting no change. Barriers for electrons failed the same check (1.6 eV off, no better than no change), and oxynitrides, the interface's own dipole and the other properties are unchecked.", "properties": {"barrier for holes": {"bar": "missed, with an error in a change of 0.63 eV, where 0.5 was allowed and predicting no change gives 1.03", "least_change_taken_as_resolved": "0.65 eV"}}, "failed": {"barrier for electrons": "an error in a change of 1.63 eV, against a bar of 0.50 and 1.60 for predicting no change"}}, "known_limit": "Against 12 measured cases on GaN and SiC, ten of this method's conduction edges were within about 0.8 eV, as often high as low. MgO's was about 3 eV too low, and that of an oxide of Al and Ti 1.5 eV too high. So a change in the barrier for electrons between insulators was no better than predicting none.", "caveats": ["By our own rule, a cell is partly crystallised if its cations' strongest Bragg peak is over half a perfect crystal's. Glassy ones have 0.15 to 0.4 of it, and some lie between.", "The hybrid's gaps of these glasses can miss those of real films by about 2 eV either way. Silica's is 9.9 eV against a measured 8.9 (Afanas'ev and Stesmans, 2000), and MgO's barriers on GaN are 2.3 eV for holes and 0.1 for electrons, against a measured 1.2 and 2.8 (Supardan and colleagues, 2019)."], "against_photoemission": "This very pair wasn't compared. In the check's SiO₂ on GaN, the barrier for holes is within 0.1 eV of the median of 2 series of measurements (whose values span 1.2 eV). This design may miss by another amount.", "quench_ps": 13.8, "partly_crystallised": false, "strongest_bragg_peak_of_the_cations": 0.222, "barriers_ev": {"electrons": 2.122, "holes": 2.07}, "r2scan_gap_at_one_k_point_ev": 2.399, "largest_force_left_ev_angstrom": 0.287, "structure_from_learned_potential": {"lattice_angstrom": [[9.567, 5.524, 0.0], [-9.567, 5.524, 0.0], [0.0, 0.0, 49.29]], "sites_fractional": [["Ga", 0.9974, 0.4971, 0.5666], ["Ga", 0.17, 0.8312, 0.5693], ["Ga", 0.9996, 0.0015, 0.5701], ["Ga", 0.1663, 0.3338, 0.5714], ["Ga", 0.3348, 0.6653, 0.5672], ["Ga", 0.332, 0.1665, 0.5716], ["Ga", 0.4997, 0.501, 0.5669], ["Ga", 0.6668, 0.8324, 0.5684], ["Ga", 0.4991, 0.9996, 0.5703], ["Ga", 0.6648, 0.3329, 0.5692], ["Ga", 0.833, 0.6667, 0.5688], ["Ga", 0.8341, 0.1664, 0.5688], ["N", 0.165, 0.664, 0.5555], ["N", 0.3339, 0.001, 0.5567], ["N", 0.1678, 0.1682, 0.5569], ["N", 0.3324, 0.4989, 0.5554], ["N", 0.5018, 0.8357, 0.556], ["N", 0.499, 0.3316, 0.5567], ["N", 0.6675, 0.6677, 0.5547], ["N", 0.8319, 0.0002, 0.5563], ["N", 0.6648, 0.1649, 0.5567], ["N", 0.8303, 0.499, 0.5557], ["N", 0.0029, 0.833, 0.5571], ["N", 0.9999, 0.3307, 0.5556], ["Ga", 0.1664, 0.6668, 0.5161], ["Ga", 0.3336, 0.0007, 0.5171], ["Ga", 0.1673, 0.1673, 0.5175], ["Ga", 0.3325, 0.4992, 0.5163], ["Ga", 0.5008, 0.8343, 0.5165], ["Ga", 0.4995, 0.3322, 0.5168], ["Ga", 0.6669, 0.667, 0.5159], ["Ga", 0.8335, 0.0001, 0.5167], ["Ga", 0.6662, 0.166, 0.5169], ["Ga", 0.8323, 0.4999, 0.5163], ["Ga", 0.0006, 0.8336, 0.5171], ["Ga", 0.0007, 0.3324, 0.5164], ["N", 0.0, 0.5, 0.5036], ["N", 0.1667, 0.8333, 0.5036], ["N", 0.0, 0.0, 0.5036], ["N", 0.1667, 0.3333, 0.5036], ["N", 0.3333, 0.6667, 0.5036], ["N", 0.3333, 0.1667, 0.5036], ["N", 0.5, 0.5, 0.5036], ["N", 0.6667, 0.8333, 0.5036], ["N", 0.5, 0.0, 0.5036], ["N", 0.6667, 0.3333, 0.5036], ["N", 0.8333, 0.6667, 0.5036], ["N", 0.8333, 0.1667, 0.5036], ["Ga", 0.0, 0.5, 0.4639], ["Ga", 0.1667, 0.8333, 0.4639], ["Ga", 0.0, 0.0, 0.4639], ["Ga", 0.1667, 0.3333, 0.4639], ["Ga", 0.3333, 0.6667, 0.4639], ["Ga", 0.3333, 0.1667, 0.4639], ["Ga", 0.5, 0.5, 0.4639], ["Ga", 0.6667, 0.8333, 0.4639], ["Ga", 0.5, 0.0, 0.4639], ["Ga", 0.6667, 0.3333, 0.4639], ["Ga", 0.8333, 0.6667, 0.4639], ["Ga", 0.8333, 0.1667, 0.4639], ["N", 0.1667, 0.6667, 0.4509], ["N", 0.3333, 1.0, 0.4509], ["N", 0.1667, 0.1667, 0.4509], ["N", 0.3333, 0.5, 0.4509], ["N", 0.5, 0.8333, 0.4509], ["N", 0.5, 0.3333, 0.4509], ["N", 0.6667, 0.6667, 0.4509], ["N", 0.8333, 1.0, 0.4509], ["N", 0.6667, 0.1667, 0.4509], ["N", 0.8333, 0.5, 0.4509], ["N", 0.0, 0.8333, 0.4509], ["N", 1.0, 0.3333, 0.4509], ["Ga", 0.1667, 0.6667, 0.4112], ["Ga", 0.3333, 1.0, 0.4112], ["Ga", 0.1667, 0.1667, 0.4112], ["Ga", 0.3333, 0.5, 0.4112], ["Ga", 0.5, 0.8333, 0.4112], ["Ga", 0.5, 0.3333, 0.4112], ["Ga", 0.6667, 0.6667, 0.4112], ["Ga", 0.8333, 1.0, 0.4112], ["Ga", 0.6667, 0.1667, 0.4112], ["Ga", 0.8333, 0.5, 0.4112], ["Ga", 0.0, 0.8333, 0.4112], ["Ga", 1.0, 0.3333, 0.4112], ["N", 0.0, 0.5, 0.3982], ["N", 0.1667, 0.8333, 0.3982], ["N", 0.0, 0.0, 0.3982], ["N", 0.1667, 0.3333, 0.3982], ["N", 0.3333, 0.6667, 0.3982], ["N", 0.3333, 0.1667, 0.3982], ["N", 0.5, 0.5, 0.3982], ["N", 0.6667, 0.8333, 0.3982], ["N", 0.5, 0.0, 0.3982], ["N", 0.6667, 0.3333, 0.3982], ["N", 0.8333, 0.6667, 0.3982], ["N", 0.8333, 0.1667, 0.3982], ["Ga", 0.0, 0.5, 0.3585], ["Ga", 0.1667, 0.8333, 0.3585], ["Ga", 0.0, 0.0, 0.3585], ["Ga", 0.1667, 0.3333, 0.3585], ["Ga", 0.3333, 0.6667, 0.3585], ["Ga", 0.3333, 0.1667, 0.3585], ["Ga", 0.5, 0.5, 0.3585], ["Ga", 0.6667, 0.8333, 0.3585], ["Ga", 0.5, 0.0, 0.3585], ["Ga", 0.6667, 0.3333, 0.3585], ["Ga", 0.8333, 0.6667, 0.3585], ["Ga", 0.8333, 0.1667, 0.3585], ["N", 0.1667, 0.6667, 0.3455], ["N", 0.3333, 1.0, 0.3455], ["N", 0.1667, 0.1667, 0.3455], ["N", 0.3333, 0.5, 0.3455], ["N", 0.5, 0.8333, 0.3455], ["N", 0.5, 0.3333, 0.3455], ["N", 0.6667, 0.6667, 0.3455], ["N", 0.8333, 1.0, 0.3455], ["N", 0.6667, 0.1667, 0.3455], ["N", 0.8333, 0.5, 0.3455], ["N", 0.0, 0.8333, 0.3455], ["N", 1.0, 0.3333, 0.3455], ["H", 0.3333, 1.0, 0.3248], ["H", 0.1667, 0.1667, 0.3248], ["H", 0.3333, 0.5, 0.3248], ["H", 0.5, 0.8333, 0.3248], ["H", 0.6667, 0.6667, 0.3248], ["H", 0.6667, 0.1667, 0.3248], ["H", 0.8333, 0.5, 0.3248], ["H", 0.0, 0.8333, 0.3248], ["H", 1.0, 0.3333, 0.3248], ["Ga", 0.9975, 0.4957, 0.0087], ["Ga", 0.1582, 0.8298, 0.0011], ["Ga", 0.0043, 0.004, 0.0006], ["Ga", 0.1726, 0.331, 0.0004], ["Ga", 0.3335, 0.6667, 0.998], ["Ga", 0.3361, 0.1679, 0.0001], ["Ga", 0.4996, 0.4983, 0.9997], ["Ga", 0.6706, 0.8312, 0.9965], ["Ga", 0.5071, 0.0023, 0.9979], ["Ga", 0.6657, 0.3316, 0.0018], ["Ga", 0.8281, 0.6633, 0.0007], ["Ga", 0.8412, 0.1809, 0.9981], ["N", 0.166, 0.6668, 0.0133], ["N", 0.3328, 0.9962, 0.0114], ["N", 0.1704, 0.1653, 0.0141], ["N", 0.3357, 0.5029, 0.0127], ["N", 0.5036, 0.8325, 0.011], ["N", 0.5001, 0.3337, 0.0144], ["N", 0.6637, 0.6662, 0.0132], ["N", 0.8344, 0.0053, 0.0101], ["N", 0.6691, 0.167, 0.0134], ["N", 0.8323, 0.4993, 0.0141], ["N", 0.9938, 0.8316, 0.0138], ["N", 0.008, 0.3348, 0.0152], ["Ga", 0.1694, 0.6687, 0.0535], ["Ga", 0.3345, 0.0004, 0.0518], ["Ga", 0.1676, 0.1666, 0.053], ["Ga", 0.334, 0.5007, 0.0521], ["Ga", 0.5013, 0.8334, 0.0512], ["Ga", 0.4994, 0.3337, 0.0531], ["Ga", 0.6653, 0.6669, 0.0524], ["Ga", 0.8326, 0.0003, 0.0512], ["Ga", 0.6669, 0.166, 0.0525], ["Ga", 0.8311, 0.5, 0.054], ["Ga", 0.999, 0.8333, 0.053], ["Ga", 0.0008, 0.3309, 0.0541], ["N", 0.0, 0.5, 0.0657], ["N", 0.1667, 0.8333, 0.0657], ["N", 0.0, 0.0, 0.0657], ["N", 0.1667, 0.3333, 0.0657], ["N", 0.3333, 0.6667, 0.0657], ["N", 0.3333, 0.1667, 0.0657], ["N", 0.5, 0.5, 0.0657], ["N", 0.6667, 0.8333, 0.0657], ["N", 0.5, 0.0, 0.0657], ["N", 0.6667, 0.3333, 0.0657], ["N", 0.8333, 0.6667, 0.0657], ["N", 0.8333, 0.1667, 0.0657], ["Ga", 0.0, 0.5, 0.1054], ["Ga", 0.1667, 0.8333, 0.1054], ["Ga", 0.0, 0.0, 0.1054], ["Ga", 0.1667, 0.3333, 0.1054], ["Ga", 0.3333, 0.6667, 0.1054], ["Ga", 0.3333, 0.1667, 0.1054], ["Ga", 0.5, 0.5, 0.1054], ["Ga", 0.6667, 0.8333, 0.1054], ["Ga", 0.5, 0.0, 0.1054], ["Ga", 0.6667, 0.3333, 0.1054], ["Ga", 0.8333, 0.6667, 0.1054], ["Ga", 0.8333, 0.1667, 0.1054], ["N", 0.1667, 0.6667, 0.1184], ["N", 0.3333, 1.0, 0.1184], ["N", 0.1667, 0.1667, 0.1184], ["N", 0.3333, 0.5, 0.1184], ["N", 0.5, 0.8333, 0.1184], ["N", 0.5, 0.3333, 0.1184], ["N", 0.6667, 0.6667, 0.1184], ["N", 0.8333, 1.0, 0.1184], ["N", 0.6667, 0.1667, 0.1184], ["N", 0.8333, 0.5, 0.1184], ["N", 0.0, 0.8333, 0.1184], ["N", 1.0, 0.3333, 0.1184], ["Ga", 0.1667, 0.6667, 0.1581], ["Ga", 0.3333, 1.0, 0.1581], ["Ga", 0.1667, 0.1667, 0.1581], ["Ga", 0.3333, 0.5, 0.1581], ["Ga", 0.5, 0.8333, 0.1581], ["Ga", 0.5, 0.3333, 0.1581], ["Ga", 0.6667, 0.6667, 0.1581], ["Ga", 0.8333, 1.0, 0.1581], ["Ga", 0.6667, 0.1667, 0.1581], ["Ga", 0.8333, 0.5, 0.1581], ["Ga", 0.0, 0.8333, 0.1581], ["Ga", 1.0, 0.3333, 0.1581], ["N", 0.0, 0.5, 0.1711], ["N", 0.1667, 0.8333, 0.1711], ["N", 0.0, 0.0, 0.1711], ["N", 0.1667, 0.3333, 0.1711], ["N", 0.3333, 0.6667, 0.1711], ["N", 0.3333, 0.1667, 0.1711], ["N", 0.5, 0.5, 0.1711], ["N", 0.6667, 0.8333, 0.1711], ["N", 0.5, 0.0, 0.1711], ["N", 0.6667, 0.3333, 0.1711], ["N", 0.8333, 0.6667, 0.1711], ["N", 0.8333, 0.1667, 0.1711], ["Ga", 0.0, 0.5, 0.2108], ["Ga", 0.1667, 0.8333, 0.2108], ["Ga", 0.0, 0.0, 0.2108], ["Ga", 0.1667, 0.3333, 0.2108], ["Ga", 0.3333, 0.6667, 0.2108], ["Ga", 0.3333, 0.1667, 0.2108], ["Ga", 0.5, 0.5, 0.2108], ["Ga", 0.6667, 0.8333, 0.2108], ["Ga", 0.5, 0.0, 0.2108], ["Ga", 0.6667, 0.3333, 0.2108], ["Ga", 0.8333, 0.6667, 0.2108], ["Ga", 0.8333, 0.1667, 0.2108], ["N", 0.1667, 0.6667, 0.2238], ["N", 0.3333, 1.0, 0.2238], ["N", 0.1667, 0.1667, 0.2238], ["N", 0.3333, 0.5, 0.2238], ["N", 0.5, 0.8333, 0.2238], ["N", 0.5, 0.3333, 0.2238], ["N", 0.6667, 0.6667, 0.2238], ["N", 0.8333, 1.0, 0.2238], ["N", 0.6667, 0.1667, 0.2238], ["N", 0.8333, 0.5, 0.2238], ["N", 0.0, 0.8333, 0.2238], ["N", 1.0, 0.3333, 0.2238], ["H", 0.3333, 1.0, 0.2444], ["H", 0.1667, 0.1667, 0.2444], ["H", 0.3333, 0.5, 0.2444], ["H", 0.5, 0.8333, 0.2444], ["H", 0.6667, 0.6667, 0.2444], ["H", 0.6667, 0.1667, 0.2444], ["H", 0.8333, 0.5, 0.2444], ["H", 0.0, 0.8333, 0.2444], ["H", 1.0, 0.3333, 0.2444], ["O", 0.282, 0.1719, 0.8267], ["O", 0.6745, 0.4261, 0.7265], ["Si", 0.9994, 0.4959, 0.8817], ["O", 0.7583, 0.3404, 0.8109], ["O", 0.3329, 0.791, 0.6502], ["Ca", 0.0497, 0.8412, 0.887], ["Si", 0.8993, 0.8378, 0.8307], ["O", 0.1998, 0.8276, 0.6072], ["O", 0.1217, 0.6552, 0.8898], ["Ca", 0.4941, 0.1735, 0.6395], ["O", 0.6716, 0.8092, 0.606], ["O", 0.3048, 0.6639, 0.9614], ["O", 0.8565, 0.3578, 0.6482], ["Si", 0.1761, 0.0192, 0.7423], ["O", 0.4999, 0.3643, 0.7993], ["O", 0.8726, 0.4143, 0.6995], ["Ca", 0.6919, 0.1978, 0.9397], ["O", 0.5276, 0.014, 0.9612], ["O", 0.2105, 0.4726, 0.7155], ["O", 0.5569, 0.7913, 0.8239], ["O", 0.0814, 0.4245, 0.8655], ["O", 0.2624, 0.8948, 0.869], ["Si", 0.1044, 0.3586, 0.8942], ["Ca", 0.0949, 0.4555, 0.9493], ["Si", 0.6871, 0.9319, 0.8093], ["Ca", 0.6754, 0.3748, 0.7703], ["O", 0.3649, 0.1986, 0.9629], ["Ca", 0.6475, 0.4768, 0.8869], ["O", 0.1785, 0.9702, 0.9229], ["O", 0.699, 0.8966, 0.6729], ["O", 0.8516, 0.7989, 0.745], ["O", 0.9156, 0.8115, 0.9285], ["O", 0.5867, 0.1394, 0.7794], ["Si", 0.1626, 0.459, 0.8028], ["O", 0.2115, 0.2524, 0.6936], ["O", 0.3343, 0.5689, 0.8111], ["O", 0.7388, 0.1499, 0.6809], ["O", 0.5301, 0.3781, 0.6614], ["O", 0.4932, 0.4723, 0.9619], ["Ca", 0.4578, 0.7266, 0.6807], ["O", 0.5059, 0.3932, 0.8512], ["O", 0.1632, 0.3194, 0.9643], ["O", 0.1007, 0.0798, 0.7614], ["O", 0.8712, 0.2717, 0.9657], ["O", 0.1154, 0.8045, 0.9639], ["Si", 0.2882, 0.7711, 0.8791], ["O", 0.5351, 0.5698, 0.6951], ["Ca", 0.201, 0.2019, 0.9328], ["Ca", 0.8554, 0.846, 0.6979], ["Ca", 0.1391, 0.9746, 0.6286], ["O", 0.1172, 0.8518, 0.7528], ["O", 0.3333, 0.7113, 0.8532], ["Ca", 0.0787, 0.1602, 0.8456], ["O", 0.8318, 0.1875, 0.6073], ["O", 0.162, 0.463, 0.7688], ["Si", 0.87, 0.3052, 0.678], ["O", 0.8355, 0.9308, 0.8143], ["Ca", 0.443, 0.3506, 0.7168], ["O", 0.3426, 0.8205, 0.8031], ["Ca", 0.445, 0.6335, 0.9303], ["Ca", 0.4964, 0.9347, 0.7537], ["Si", 0.3427, 0.8266, 0.6186], ["Ca", 0.2729, 0.2663, 0.7809], ["Si", 0.8101, 0.5138, 0.7081], ["O", 0.8672, 0.5025, 0.8714], ["O", 0.3456, 0.6922, 0.7471], ["Ca", 0.8735, 0.9985, 0.7592], ["O", 0.6431, 0.3361, 0.9651], ["Si", 0.3848, 0.7295, 0.822], ["O", 0.9665, 0.9311, 0.8578], ["Ca", 0.1609, 0.5242, 0.6306], ["Si", 0.615, 0.5382, 0.6714], ["Si", 0.9433, 0.7277, 0.7501], ["Si", 0.1565, 0.0886, 0.6828], ["Ca", 0.3289, 0.8742, 0.9407], ["O", 0.7705, 0.6792, 0.8351], ["O", 0.5476, 0.9301, 0.7096], ["O", 0.3873, 0.7932, 0.9045], ["O", 0.1826, 0.3665, 0.6073], ["Si", 0.6626, 0.6614, 0.6149], ["O", 0.1137, 0.9932, 0.7107], ["O", 0.6933, 0.0702, 0.8227], ["O", 0.3383, 0.1695, 0.6089], ["O", 0.6853, 0.7992, 0.959], ["Si", 0.181, 0.3819, 0.6882], ["O", 0.6624, 0.9223, 0.7775], ["Ca", 0.5518, 0.5706, 0.8206], ["O", 0.3405, 0.1285, 0.7427], ["O", 0.5092, 0.1603, 0.8298], ["Si", 0.0618, 0.8952, 0.9462], ["O", 0.4766, 0.9767, 0.6087], ["O", 0.0469, 0.0092, 0.9641], ["O", 0.0867, 0.5435, 0.8114], ["O", 0.0177, 0.3089, 0.6789], ["O", 0.7753, 0.5846, 0.6821], ["O", 0.3786, 0.4508, 0.7506], ["O", 0.0255, 0.8254, 0.8166], ["O", 0.2377, 0.4508, 0.913], ["Si", 0.7545, 0.7163, 0.9427], ["Si", 0.2891, 0.5271, 0.7453], ["Ca", 0.8354, 0.0042, 0.6339], ["O", 0.9434, 0.6498, 0.7215], ["Si", 0.6425, 0.1774, 0.8102], ["O", 0.9065, 0.6114, 0.7734], ["O", 0.6463, 0.6534, 0.6476], ["O", 0.8011, 0.6585, 0.6055], ["O", 0.7964, 0.6343, 0.9646], ["O", 0.6558, 0.6386, 0.917], ["Ca", 0.3443, 0.3563, 0.6318], ["Ca", 0.1572, 0.6795, 0.7728], ["Ca", 0.2623, 0.9543, 0.8256], ["O", 0.9891, 0.0029, 0.6063], ["O", 0.8249, 0.0253, 0.7173], ["O", 0.1249, 0.3055, 0.8108], ["O", 0.9673, 0.4704, 0.6038], ["O", 0.5187, 0.5247, 0.6042], ["O", 0.0134, 0.012, 0.6654], ["O", 0.9733, 0.3875, 0.9082], ["Ca", 0.8997, 0.5645, 0.8212], ["O", 0.0769, 0.2044, 0.8912], ["O", 0.2756, 0.4792, 0.6638], ["Si", 0.4518, 0.274, 0.828], ["O", 0.3356, 0.6895, 0.604], ["Si", 0.5088, 0.3381, 0.9515], ["Si", 0.7013, 0.0008, 0.6967], ["Si", 0.8324, 0.3315, 0.6158], ["O", 0.2821, 0.0986, 0.6648], ["O", 0.5223, 0.3219, 0.9195], ["O", 0.6831, 0.3162, 0.6072]]}, "structure_after_r2scan": {"lattice_angstrom": [[9.567, 5.524, 0.0], [-9.567, 5.524, 0.0], [0.0, 0.0, 49.29]], "sites_fractional": [["Ga", 0.9964, 0.4959, 0.5669], ["Ga", 0.1696, 0.8306, 0.5691], ["Ga", 0.9994, 0.0016, 0.5703], ["Ga", 0.1665, 0.3343, 0.5713], ["Ga", 0.3349, 0.6652, 0.5672], ["Ga", 0.3316, 0.166, 0.5718], ["Ga", 0.5, 0.5008, 0.5674], ["Ga", 0.6666, 0.8311, 0.5686], ["Ga", 0.4987, 0.999, 0.5704], ["Ga", 0.6641, 0.3321, 0.569], ["Ga", 0.8331, 0.6659, 0.5685], ["Ga", 0.8334, 0.1659, 0.5689], ["N", 0.1643, 0.6628, 0.5557], ["N", 0.3339, 0.0007, 0.5568], ["N", 0.1677, 0.1682, 0.5571], ["N", 0.3334, 0.4991, 0.5556], ["N", 0.5021, 0.8355, 0.5562], ["N", 0.4985, 0.3314, 0.5569], ["N", 0.6673, 0.667, 0.5548], ["N", 0.8314, 0.9996, 0.5565], ["N", 0.6643, 0.1642, 0.5567], ["N", 0.8301, 0.4982, 0.5557], ["N", 0.0029, 0.833, 0.5572], ["N", 0.9994, 0.3302, 0.5557], ["Ga", 0.1662, 0.6664, 0.5162], ["Ga", 0.3338, 0.0009, 0.5171], ["Ga", 0.1673, 0.1673, 0.5175], ["Ga", 0.3327, 0.4991, 0.5164], ["Ga", 0.501, 0.8345, 0.5166], ["Ga", 0.4992, 0.3323, 0.5169], ["Ga", 0.6668, 0.6669, 0.5159], ["Ga", 0.8333, 0.0001, 0.5168], ["Ga", 0.6661, 0.1658, 0.5169], ["Ga", 0.8324, 0.4998, 0.5163], ["Ga", 0.0007, 0.8337, 0.5171], ["Ga", 0.0006, 0.3324, 0.5165], ["N", 0.0, 0.5, 0.5036], ["N", 0.1667, 0.8333, 0.5036], ["N", 0.0, 0.0, 0.5036], ["N", 0.1667, 0.3333, 0.5036], ["N", 0.3333, 0.6667, 0.5036], ["N", 0.3333, 0.1667, 0.5036], ["N", 0.5, 0.5, 0.5036], ["N", 0.6667, 0.8333, 0.5036], ["N", 0.5, 0.0, 0.5036], ["N", 0.6667, 0.3333, 0.5036], ["N", 0.8333, 0.6667, 0.5036], ["N", 0.8333, 0.1667, 0.5036], ["Ga", 0.0, 0.5, 0.4639], ["Ga", 0.1667, 0.8333, 0.4639], ["Ga", 0.0, 0.0, 0.4639], ["Ga", 0.1667, 0.3333, 0.4639], ["Ga", 0.3333, 0.6667, 0.4639], ["Ga", 0.3333, 0.1667, 0.4639], ["Ga", 0.5, 0.5, 0.4639], ["Ga", 0.6667, 0.8333, 0.4639], ["Ga", 0.5, 0.0, 0.4639], ["Ga", 0.6667, 0.3333, 0.4639], ["Ga", 0.8333, 0.6667, 0.4639], ["Ga", 0.8333, 0.1667, 0.4639], ["N", 0.1667, 0.6667, 0.4509], ["N", 0.3333, 1.0, 0.4509], ["N", 0.1667, 0.1667, 0.4509], ["N", 0.3333, 0.5, 0.4509], ["N", 0.5, 0.8333, 0.4509], ["N", 0.5, 0.3333, 0.4509], ["N", 0.6667, 0.6667, 0.4509], ["N", 0.8333, 1.0, 0.4509], ["N", 0.6667, 0.1667, 0.4509], ["N", 0.8333, 0.5, 0.4509], ["N", 0.0, 0.8333, 0.4509], ["N", 1.0, 0.3333, 0.4509], ["Ga", 0.1667, 0.6667, 0.4112], ["Ga", 0.3333, 1.0, 0.4112], ["Ga", 0.1667, 0.1667, 0.4112], ["Ga", 0.3333, 0.5, 0.4112], ["Ga", 0.5, 0.8333, 0.4112], ["Ga", 0.5, 0.3333, 0.4112], ["Ga", 0.6667, 0.6667, 0.4112], ["Ga", 0.8333, 1.0, 0.4112], ["Ga", 0.6667, 0.1667, 0.4112], ["Ga", 0.8333, 0.5, 0.4112], ["Ga", 0.0, 0.8333, 0.4112], ["Ga", 1.0, 0.3333, 0.4112], ["N", 0.0, 0.5, 0.3982], ["N", 0.1667, 0.8333, 0.3982], ["N", 0.0, 0.0, 0.3982], ["N", 0.1667, 0.3333, 0.3982], ["N", 0.3333, 0.6667, 0.3982], ["N", 0.3333, 0.1667, 0.3982], ["N", 0.5, 0.5, 0.3982], ["N", 0.6667, 0.8333, 0.3982], ["N", 0.5, 0.0, 0.3982], ["N", 0.6667, 0.3333, 0.3982], ["N", 0.8333, 0.6667, 0.3982], ["N", 0.8333, 0.1667, 0.3982], ["Ga", 0.0, 0.5, 0.3585], ["Ga", 0.1667, 0.8333, 0.3585], ["Ga", 0.0, 0.0, 0.3585], ["Ga", 0.1667, 0.3333, 0.3585], ["Ga", 0.3333, 0.6667, 0.3585], ["Ga", 0.3333, 0.1667, 0.3585], ["Ga", 0.5, 0.5, 0.3585], ["Ga", 0.6667, 0.8333, 0.3585], ["Ga", 0.5, 0.0, 0.3585], ["Ga", 0.6667, 0.3333, 0.3585], ["Ga", 0.8333, 0.6667, 0.3585], ["Ga", 0.8333, 0.1667, 0.3585], ["N", 0.1667, 0.6667, 0.3455], ["N", 0.3333, 1.0, 0.3455], ["N", 0.1667, 0.1667, 0.3455], ["N", 0.3333, 0.5, 0.3455], ["N", 0.5, 0.8333, 0.3455], ["N", 0.5, 0.3333, 0.3455], ["N", 0.6667, 0.6667, 0.3455], ["N", 0.8333, 1.0, 0.3455], ["N", 0.6667, 0.1667, 0.3455], ["N", 0.8333, 0.5, 0.3455], ["N", 0.0, 0.8333, 0.3455], ["N", 1.0, 0.3333, 0.3455], ["H", 0.3333, 1.0, 0.3248], ["H", 0.1667, 0.1667, 0.3248], ["H", 0.3333, 0.5, 0.3248], ["H", 0.5, 0.8333, 0.3248], ["H", 0.6667, 0.6667, 0.3248], ["H", 0.6667, 0.1667, 0.3248], ["H", 0.8333, 0.5, 0.3248], ["H", 0.0, 0.8333, 0.3248], ["H", 1.0, 0.3333, 0.3248], ["Ga", 0.9848, 0.4784, 0.0037], ["Ga", 0.1586, 0.8271, 0.0007], ["Ga", 0.007, 0.0059, 0.0005], ["Ga", 0.1732, 0.3326, 0.0001], ["Ga", 0.335, 0.6698, 0.998], ["Ga", 0.3372, 0.1681, 0.0002], ["Ga", 0.5003, 0.5005, 0.0002], ["Ga", 0.6726, 0.8327, 0.9966], ["Ga", 0.5119, 0.0054, 0.9976], ["Ga", 0.6655, 0.3353, 0.0016], ["Ga", 0.83, 0.6639, 0.0006], ["Ga", 0.8463, 0.1881, 0.0001], ["N", 0.1587, 0.6582, 0.0115], ["N", 0.3346, 0.9957, 0.011], ["N", 0.1728, 0.1673, 0.0139], ["N", 0.3368, 0.5049, 0.0125], ["N", 0.5063, 0.8354, 0.011], ["N", 0.4999, 0.3348, 0.0144], ["N", 0.666, 0.668, 0.0132], ["N", 0.8365, 0.0079, 0.0097], ["N", 0.6712, 0.171, 0.0133], ["N", 0.8315, 0.5002, 0.0142], ["N", 0.996, 0.8331, 0.0134], ["N", 0.0123, 0.3324, 0.0168], ["Ga", 0.1662, 0.6653, 0.0521], ["Ga", 0.3344, 0.9999, 0.0517], ["Ga", 0.1678, 0.1674, 0.0529], ["Ga", 0.3336, 0.5007, 0.0521], ["Ga", 0.5013, 0.8336, 0.0513], ["Ga", 0.4995, 0.3338, 0.0532], ["Ga", 0.6657, 0.6669, 0.0524], ["Ga", 0.833, 0.0009, 0.0513], ["Ga", 0.6667, 0.1666, 0.0526], ["Ga", 0.8327, 0.5002, 0.0535], ["Ga", 0.9992, 0.8333, 0.0528], ["Ga", 0.0018, 0.3328, 0.0546], ["N", 0.0, 0.5, 0.0657], ["N", 0.1667, 0.8333, 0.0657], ["N", 0.0, 0.0, 0.0657], ["N", 0.1667, 0.3333, 0.0657], ["N", 0.3333, 0.6667, 0.0657], ["N", 0.3333, 0.1667, 0.0657], ["N", 0.5, 0.5, 0.0657], ["N", 0.6667, 0.8333, 0.0657], ["N", 0.5, 0.0, 0.0657], ["N", 0.6667, 0.3333, 0.0657], ["N", 0.8333, 0.6667, 0.0657], ["N", 0.8333, 0.1667, 0.0657], ["Ga", 0.0, 0.5, 0.1054], ["Ga", 0.1667, 0.8333, 0.1054], ["Ga", 0.0, 0.0, 0.1054], ["Ga", 0.1667, 0.3333, 0.1054], ["Ga", 0.3333, 0.6667, 0.1054], ["Ga", 0.3333, 0.1667, 0.1054], ["Ga", 0.5, 0.5, 0.1054], ["Ga", 0.6667, 0.8333, 0.1054], ["Ga", 0.5, 0.0, 0.1054], ["Ga", 0.6667, 0.3333, 0.1054], ["Ga", 0.8333, 0.6667, 0.1054], ["Ga", 0.8333, 0.1667, 0.1054], ["N", 0.1667, 0.6667, 0.1184], ["N", 0.3333, 1.0, 0.1184], ["N", 0.1667, 0.1667, 0.1184], ["N", 0.3333, 0.5, 0.1184], ["N", 0.5, 0.8333, 0.1184], ["N", 0.5, 0.3333, 0.1184], ["N", 0.6667, 0.6667, 0.1184], ["N", 0.8333, 1.0, 0.1184], ["N", 0.6667, 0.1667, 0.1184], ["N", 0.8333, 0.5, 0.1184], ["N", 0.0, 0.8333, 0.1184], ["N", 1.0, 0.3333, 0.1184], ["Ga", 0.1667, 0.6667, 0.1581], ["Ga", 0.3333, 1.0, 0.1581], ["Ga", 0.1667, 0.1667, 0.1581], ["Ga", 0.3333, 0.5, 0.1581], ["Ga", 0.5, 0.8333, 0.1581], ["Ga", 0.5, 0.3333, 0.1581], ["Ga", 0.6667, 0.6667, 0.1581], ["Ga", 0.8333, 1.0, 0.1581], ["Ga", 0.6667, 0.1667, 0.1581], ["Ga", 0.8333, 0.5, 0.1581], ["Ga", 0.0, 0.8333, 0.1581], ["Ga", 1.0, 0.3333, 0.1581], ["N", 0.0, 0.5, 0.1711], ["N", 0.1667, 0.8333, 0.1711], ["N", 0.0, 0.0, 0.1711], ["N", 0.1667, 0.3333, 0.1711], ["N", 0.3333, 0.6667, 0.1711], ["N", 0.3333, 0.1667, 0.1711], ["N", 0.5, 0.5, 0.1711], ["N", 0.6667, 0.8333, 0.1711], ["N", 0.5, 0.0, 0.1711], ["N", 0.6667, 0.3333, 0.1711], ["N", 0.8333, 0.6667, 0.1711], ["N", 0.8333, 0.1667, 0.1711], ["Ga", 0.0, 0.5, 0.2108], ["Ga", 0.1667, 0.8333, 0.2108], ["Ga", 0.0, 0.0, 0.2108], ["Ga", 0.1667, 0.3333, 0.2108], ["Ga", 0.3333, 0.6667, 0.2108], ["Ga", 0.3333, 0.1667, 0.2108], ["Ga", 0.5, 0.5, 0.2108], ["Ga", 0.6667, 0.8333, 0.2108], ["Ga", 0.5, 0.0, 0.2108], ["Ga", 0.6667, 0.3333, 0.2108], ["Ga", 0.8333, 0.6667, 0.2108], ["Ga", 0.8333, 0.1667, 0.2108], ["N", 0.1667, 0.6667, 0.2238], ["N", 0.3333, 1.0, 0.2238], ["N", 0.1667, 0.1667, 0.2238], ["N", 0.3333, 0.5, 0.2238], ["N", 0.5, 0.8333, 0.2238], ["N", 0.5, 0.3333, 0.2238], ["N", 0.6667, 0.6667, 0.2238], ["N", 0.8333, 1.0, 0.2238], ["N", 0.6667, 0.1667, 0.2238], ["N", 0.8333, 0.5, 0.2238], ["N", 0.0, 0.8333, 0.2238], ["N", 1.0, 0.3333, 0.2238], ["H", 0.3333, 1.0, 0.2444], ["H", 0.1667, 0.1667, 0.2444], ["H", 0.3333, 0.5, 0.2444], ["H", 0.5, 0.8333, 0.2444], ["H", 0.6667, 0.6667, 0.2444], ["H", 0.6667, 0.1667, 0.2444], ["H", 0.8333, 0.5, 0.2444], ["H", 0.0, 0.8333, 0.2444], ["H", 1.0, 0.3333, 0.2444], ["O", 0.2695, 0.1589, 0.8264], ["O", 0.6645, 0.415, 0.7274], ["Si", 0.997, 0.495, 0.8826], ["O", 0.7471, 0.3297, 0.8118], ["O", 0.326, 0.7849, 0.6501], ["Ca", 0.0487, 0.8489, 0.8869], ["Si", 0.8791, 0.8259, 0.8349], ["O", 0.1991, 0.8268, 0.6071], ["O", 0.115, 0.6573, 0.8899], ["Ca", 0.4919, 0.1732, 0.6396], ["O", 0.6727, 0.8064, 0.6063], ["O", 0.3218, 0.6812, 0.9611], ["O", 0.8432, 0.3511, 0.6486], ["Si", 0.1601, 0.0111, 0.7433], ["O", 0.4873, 0.355, 0.7998], ["O", 0.8662, 0.4066, 0.7001], ["Ca", 0.719, 0.2233, 0.9417], ["O", 0.5471, 0.0308, 0.961], ["O", 0.184, 0.4522, 0.7157], ["O", 0.5403, 0.7782, 0.8243], ["O", 0.0823, 0.4284, 0.866], ["O", 0.2578, 0.8969, 0.8687], ["Si", 0.1126, 0.3666, 0.8945], ["Ca", 0.1175, 0.4836, 0.9484], ["Si", 0.6724, 0.9169, 0.8099], ["Ca", 0.6646, 0.3671, 0.7715], ["O", 0.3665, 0.2028, 0.9631], ["Ca", 0.6451, 0.4811, 0.8861], ["O", 0.1837, 0.9814, 0.9222], ["O", 0.6839, 0.8937, 0.6726], ["O", 0.8386, 0.7913, 0.7433], ["O", 0.922, 0.8186, 0.9285], ["O", 0.5815, 0.1307, 0.7793], ["Si", 0.148, 0.4476, 0.803], ["O", 0.1989, 0.2412, 0.6933], ["O", 0.3186, 0.5565, 0.8117], ["O", 0.7181, 0.1446, 0.6816], ["O", 0.5274, 0.3765, 0.6627], ["O", 0.4935, 0.478, 0.9624], ["Ca", 0.4422, 0.7216, 0.6824], ["O", 0.4925, 0.3788, 0.8516], ["O", 0.158, 0.3255, 0.9638], ["O", 0.0818, 0.0722, 0.7614], ["O", 0.8921, 0.3288, 0.9716], ["O", 0.1269, 0.8161, 0.9629], ["Si", 0.2814, 0.7724, 0.8791], ["O", 0.5318, 0.5713, 0.6949], ["Ca", 0.2091, 0.2113, 0.9327], ["Ca", 0.8391, 0.8404, 0.6971], ["Ca", 0.1365, 0.9709, 0.6288], ["O", 0.1008, 0.8455, 0.7551], ["O", 0.3178, 0.7074, 0.8527], ["Ca", 0.0748, 0.1556, 0.8467], ["O", 0.8279, 0.1848, 0.6074], ["O", 0.1496, 0.4488, 0.769], ["Si", 0.8559, 0.2958, 0.6782], ["O", 0.8153, 0.9076, 0.8151], ["Ca", 0.4348, 0.3425, 0.716], ["O", 0.3294, 0.8071, 0.8015], ["Ca", 0.4584, 0.6485, 0.9298], ["Ca", 0.4811, 0.9209, 0.7549], ["Si", 0.3412, 0.825, 0.6188], ["Ca", 0.2603, 0.2568, 0.7807], ["Si", 0.8041, 0.5048, 0.7101], ["O", 0.8596, 0.4907, 0.8723], ["O", 0.327, 0.6762, 0.7455], ["Ca", 0.8559, 0.9896, 0.7585], ["O", 0.6431, 0.3428, 0.9646], ["Si", 0.3691, 0.7183, 0.8218], ["O", 0.9433, 0.9307, 0.8606], ["Ca", 0.1593, 0.5258, 0.6304], ["Si", 0.6152, 0.5373, 0.6723], ["Si", 0.9271, 0.7207, 0.7519], ["Si", 0.1481, 0.0772, 0.6833], ["Ca", 0.3446, 0.8953, 0.9402], ["O", 0.752, 0.6667, 0.8407], ["O", 0.5339, 0.9221, 0.7106], ["O", 0.3829, 0.7962, 0.9041], ["O", 0.183, 0.3683, 0.6072], ["Si", 0.6654, 0.6594, 0.6154], ["O", 0.1039, 0.9828, 0.7114], ["O", 0.682, 0.0578, 0.8228], ["O", 0.3358, 0.1692, 0.6092], ["O", 0.6918, 0.8038, 0.9591], ["Si", 0.1619, 0.3663, 0.688], ["O", 0.6476, 0.907, 0.7781], ["Ca", 0.5388, 0.5592, 0.8223], ["O", 0.3242, 0.1219, 0.7446], ["O", 0.496, 0.147, 0.829], ["Si", 0.0694, 0.9048, 0.9458], ["O", 0.475, 0.9756, 0.609], ["O", 0.0515, 0.0162, 0.964], ["O", 0.0718, 0.5336, 0.8102], ["O", 0.9985, 0.2885, 0.6783], ["O", 0.7731, 0.5818, 0.6847], ["O", 0.3631, 0.4372, 0.749], ["O", 0.0086, 0.8111, 0.823], ["O", 0.2474, 0.4644, 0.9124], ["Si", 0.7617, 0.7217, 0.9427], ["Si", 0.2712, 0.511, 0.7445], ["Ca", 0.8317, 0.0003, 0.634], ["O", 0.937, 0.6313, 0.7258], ["Si", 0.6327, 0.1664, 0.8104], ["O", 0.8827, 0.6104, 0.7766], ["O", 0.658, 0.6534, 0.6482], ["O", 0.803, 0.657, 0.6052], ["O", 0.804, 0.6388, 0.9642], ["O", 0.6628, 0.6451, 0.917], ["Ca", 0.341, 0.3562, 0.6323], ["Ca", 0.1391, 0.6625, 0.7708], ["Ca", 0.2489, 0.9408, 0.8248], ["O", 0.9889, 0.0031, 0.6065], ["O", 0.8117, 0.021, 0.7167], ["O", 0.1094, 0.2942, 0.8114], ["O", 0.9636, 0.4663, 0.6042], ["O", 0.5199, 0.5231, 0.605], ["O", 0.0057, 0.0003, 0.6655], ["O", 0.979, 0.39, 0.9094], ["Ca", 0.8871, 0.5546, 0.8234], ["O", 0.0883, 0.2136, 0.8916], ["O", 0.2595, 0.4693, 0.6645], ["Si", 0.4393, 0.2613, 0.8282], ["O", 0.3357, 0.6892, 0.604], ["Si", 0.5078, 0.3443, 0.9515], ["Si", 0.6858, 0.9956, 0.6968], ["Si", 0.827, 0.3282, 0.616], ["O", 0.2764, 0.09, 0.6659], ["O", 0.5125, 0.3317, 0.9193], ["O", 0.6788, 0.3139, 0.607]]}, "definitions": "The barrier for holes is the channel's valence edge less the insulator's, and that for electrons is the insulator's conduction edge less the channel's. By our own rule, the glass's valence edge passes over one filled level for every 20 anions, which in oxides usually puts it 0.2 to 0.7 eV under the highest, and with nitrogen can put it further. Its conduction edge passes over up to as many empty levels that are spread over fewer than ten atoms.", "run_times": ["r²SCAN and HSE06 on the channel's crystal (4 atoms): 11 s on 16 vCPUs (Intel Xeon).", "melt, quench and vibrations of the glass with PET-MAD, 6 runs (115 atoms): 2,171 to 2,565 s each on 4 vCPUs (AMD EPYC).", "r²SCAN relaxation of the glass in the DFT code, 6 runs (115 atoms): 167 to 772 s each on 16 vCPUs (AMD EPYC, Intel Xeon).", "levels of the glass in the DFT code, once with HSE06 and twice with dielectric-dependent PBE0, 6 runs (115 atoms): 275 to 864 s each on 16 vCPUs (AMD EPYC, Intel Xeon).", "melt and quench of the insulator on the channel with PET-MAD, 10 runs (297 atoms): 1,211 to 1,948 s each on 16 vCPUs (AMD EPYC).", "r²SCAN relaxation of the stack in the DFT code, 10 runs (387 atoms): 378 to 1,116 s each on 16 vCPUs (AMD EPYC, Intel Xeon)."]}